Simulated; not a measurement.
{"formula": "Ba3PtO5", "space_group": "P4/mbm", "property": "plasma frequency and Fermi velocity", "method": {"name": "r²SCAN", "program": "The DFT code and BoltzTraP2 26.3.1", "known_error": "In our tests on 28 metals, its plasma frequencies missed the measured ones by 13% in the median and were mostly too high, most of all in the magnets Fe and FeSn, at 1.7 and 2.6 times the measured."}, "notes": ["BoltzTraP2 interpolated the bands from 440 irreducible k-points. The sums over the Fermi surface are at 300 K, without spin–orbit coupling. The plasma frequency is Drude's, unscreened. All electrons are taken to have one mean free path λ, which isn't calculated. Correlations that make electrons heavier are left out.", "These are the figures of the magnetic order that is given, and can change much with that order.", "The remaining notes are on the crystal's structure and ground state.", "Without a U, r²SCAN can turn an insulating oxide or halide with moments into a metal.", "The magnetic orders were compared without spin–orbit coupling, which is strong on Pt, and can change which is lowest.", "r²SCAN can give a metal moments that are too large, or that the real one lacks, and can choose the wrong order."], "caution": "The crystal's structure or ground state is in some doubt; see the notes after the results.", "values": {"plasma_frequency_eV": 0.92, "rms_fermi_velocity_1e5_m_per_s": 0.87, "resistivity_times_mean_free_path_1e-16_ohm_m2": 52.9, "lowest_plasma_frequency_eV": 0.85, "highest_plasma_frequency_eV": 0.95, "resistivity_times_mean_free_path_along_best_axis_1e-16_ohm_m2": 49.8, "resistivity_times_mean_free_path_along_worst_axis_1e-16_ohm_m2": 60.3, "spin_polarisation_of_current_percent": -100}, "structure": {"cell": {"a": 7.204, "c": 6.206}, "sites": [["Ba", "2a", 0, 0, 0], ["Ba", "4h", 0.1741, 0.6741, 0.5], ["Pt", "2d", 0, 0.5, 0], ["O", "2b", 0, 0, 0.5], ["O", "8k", 0.3641, 0.8641, 0.2163]], "relaxed_in": "r²SCAN", "starting_structure": "a calculated one from the Alexandria database"}, "ground_state": {"method": "r²SCAN", "program": "dft", "energy_above_hull_meV_per_atom": 88, "magnetic_order": "ferromagnetic"}, "notes_on_the_results": {"notes": ["The plasma frequency is 0.95 eV in the ab plane and 0.85 along c, with a root mean square of 0.92.", "The resistivity times λ is 49.8 × 10⁻¹⁶ Ω m² in the ab plane and 60.3 along c, with a harmonic mean of 52.9.", "The mean plasma frequency is 0.00 eV for the majority spin and 0.92 eV for the minority spin, which add in squares. In these sums the two spins have 0.00 and 0.78 states per eV and atom. With one relaxation time, the current's spin polarisation is 100%, in favour of the minority spin.", "The remaining notes are on the crystal's structure and ground state.", "Spin–orbit coupling takes the ground state's density of states at the Fermi level from 0.74 to 0.54 per eV per atom. So large a change may come from a sharp peak, and is then unreliable."]}, "run_times": {"this_property": ["r²SCAN single point with band energies, 7 runs (18 atoms, 320 k-points, spin-polarised): from 21 s (bands at 36 k-points) to 54 s (bands at 320 k-points) on 16 vCPUs (AMD EPYC), summing to 4.8 min.", "BoltzTraP2, band interpolation and Boltzmann transport, 4 runs (18 atoms, 10 bands): from 3 s (36 irreducible k-points) to 5 s (440 irreducible k-points) on 4 vCPUs (AMD EPYC), summing to 16 s.", "Together these used 78 vCPU-minutes."]}}